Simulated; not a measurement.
{"formula": "BaGeO3", "space_group": "C2/c", "property": "point defect", "of": {"defect": "Sb on Ge's site", "site": ["Ge", "8f", 0.1243, 0.4577, 0.2468]}, "method": {"name": "DD-RSH-CAM supercell at one k-point, with the atoms held where r²SCAN left them after a search in PBEsol, and corrected for its size", "program": "VASP 6.6.1, with our DFT code for the band gap and the permittivities, and pydefect 0.10.1 for the correction", "known_error": "Seventeen donors' levels were 0.19 eV from measured ones on average, but the six deeper than 0.1 eV were 0.4 off and the worst 1.7."}, "notes": ["Only the nearest neighbours are listed, so longer bonds may be left out.", "The remaining notes are on the crystal's structure and ground state.", "The gap in r²SCAN is typically 20 to 30% too narrow, by our tests."], "caution": "Some of these results are doubtful; see the notes after them.", "values": {"host_band_gap_eV": 7.74, "stable_charges": [1, 0, -1], "transition_levels": [{"charges": "+1/0", "above_valence_band_eV": 5.07, "below_conduction_band_eV": 2.67}, {"charges": "0/-1", "above_valence_band_eV": 5.24, "below_conduction_band_eV": 2.51}]}, "structure": {"cell": {"a": 13.221, "b": 7.651, "c": 11.681, "beta": 111.69}, "sites": [["Ba", "4c", 0.25, 0.25, 0], ["Ba", "8f", 0.0869, 0.2404, 0.4993], ["Ge", "4e", 0, 0.8319, 0.25], ["Ge", "8f", 0.1243, 0.4577, 0.2468], ["O", "4e", 0, 0.3635, 0.25], ["O", "8f", 0.0479, 0.069, 0.8919], ["O", "8f", 0.1093, 0.3078, 0.7484], ["O", "8f", 0.1253, 0.409, 0.1037], ["O", "8f", 0.2212, 0.4085, 0.3885]], "relaxed_in": "r²SCAN", "starting_structure": "a calculated one from the Alexandria database"}, "ground_state": {"method": "r²SCAN", "program": "our DFT code", "energy_above_hull_meV_per_atom": 0, "magnetic_order": "none"}, "notes_on_the_results": {"notes": ["Charges from +1 to −1 were calculated, in a supercell of 90 atoms whose images lie 11.7 Å apart. There, at one mean-value k-point, away from Γ, VASP relaxed 13 defect structures with PBEsol, and then, with r²SCAN, the best at each charge that the defect held. A relaxation stops, often at its first step in the second functional, once it is predicted to gain under 4 meV more in the first or 8 meV in the second, and that gain is counted. One that runs out of steps may have up to 50 meV left. The size correction (after Kumagai and Oba) uses a static permittivity of 7.2 to 8.8 by axis. Of two sites it is on the one that is lowest at a charge of +1, by 0.05 eV in PBEsol. Its other charges were started only there, and on another site its levels may differ.", "VASP then ran DD-RSH-CAM on three of the defect's structures and on the perfect cell, with the atoms held. Those are the states that were stable in r²SCAN or might become so, and the hybrid hasn't tested any other charge. The valence-band top is the perfect cell's highest level, moved by r²SCAN's step from its k-point to the true top, and the gap of 7.7 eV is DD-RSH-CAM's by our DFT code. DD-RSH-CAM's share of exact exchange falls from 100% at short range to 34% at long range, which is the inverse of the crystal's electronic permittivity, and is half way between at 0.4 Å.", "As the Fermi level rises through the gap, the defect's charge goes from +1 to 0, then −1. (+1/0) lies 5.07 eV above the valence-band top and 2.67 eV below the conduction-band bottom. (0/−1) lies 5.24 eV above the valence-band top and 2.51 eV below the conduction-band bottom.", "Counting from the valence-band top, the study from r²SCAN's energies, in HSE06's gap of 5.4 eV, has (+1/0) at 2.93 eV; (0/−1) at 3.44 eV. That puts (+1/0) 2.49 eV and (0/−1) 1.97 eV below HSE06's conduction-band bottom.", "At a charge of +1, it has 4 O at 1.85 to 1.91 Å, where Ge had 4 O at 1.72 to 1.81 Å. At a charge of 0, with one unpaired electron and 95% of the atoms' spin on two O and one Sb, it has 4 O at 1.96 to 1.99 Å, where Ge had 4 O at 1.72 to 1.81 Å, and lies 0.4 Å off the site. At a charge of −1, it has 3 O at 1.92 to 2.03 Å, where Ge had 4 O at 1.72 to 1.81 Å (of which 1 O is now 3.55 Å away), and lies 1.4 Å off the site.", "At a charge of −1, DD-RSH-CAM leaves a force of 2.1 eV/Å, net of any in the perfect cell, on an atom, so that state might gain up to some tenths of an eV by relaxing.", "The charge 0 is stable by only 0.08 eV, which is within this method's error, so it may not be stable at all. In our tests on nine oxides of Zn, Cd or main-group metals, DD-RSH-CAM's gap was always wider than the measured one, by 0.7 eV on average. So this gap may be too wide, and levels may lie nearer one edge or both than is given."]}, "run_times": {"this_property": ["Our DFT code, r²SCAN DFPT permittivity and Born charges with their ground state (30 atoms, 18 k-points, further k-points of its own for the field's response): 48 s on 16 vCPUs (AMD EPYC).", "Our DFT code, RPA@r²SCAN dielectric matrix at one q-point with its ground state (30 atoms, 1 k-point, 2,290 empty bands, 100 eV screening cutoff): 57 s on 16 vCPUs (AMD EPYC).", "Our DFT code, DD-RSH-CAM single point (30 atoms, 15 k-points): 5.1 min on 16 vCPUs (Intel Xeon).", "Our DFT code, DD-RSH-CAM's screened stand-in single point with band energies (30 atoms, 15 k-points, bands at 1 k-point): 11 min on 16 vCPUs (Intel Xeon).", "Our DFT code, r²SCAN single point (30 atoms, 18 k-points): 13 s on 4 vCPUs (AMD EPYC).", "Our DFT code, HSE06 single point with band energies (30 atoms, 15 k-points, bands at 1 k-point): 3.1 min on 16 vCPUs (AMD EPYC).", "Our DFT code, r²SCAN single point with band energies (30 atoms, 42 k-points, bands at 4 k-points): 9 s on 16 vCPUs (AMD EPYC).", "Our DFT code, r²SCAN DFPT Γ-point phonons, permittivity and Born charges with their ground state (30 atoms, 18 k-points, further k-points of its own for the field's response): 1.8 min on 16 vCPUs (AMD EPYC).", "pydefect, finite-size charge corrections, 14 runs: 2 to 3 s each on 4 vCPUs (AMD EPYC), summing to 33 s.", "Its runs, timed or not, include those on the perfect crystal, and the semilocal search for the defect's structures."]}}